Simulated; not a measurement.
{"formula": "KNH2SO3", "space_group": "Pbcm", "property": "electric field gradients and quadrupole couplings", "method": {"name": "r²SCAN", "program": "dft", "known_error": "In our tests on 74 crystals, 83 quadrupole couplings of various elements lay typically 10% from the measured ones, and within 25% four times in five, though small ones can be far off."}, "notes": ["The gradients are for atoms at rest. Vzz is the tensor's principal value of largest size. A coupling is the size of eQVzz/h, for the isotope's tabulated quadrupole moment Q (Stone, IAEA, INDC(NDS)-0833, 2021). A site's number counts its element's sites in the structure's order.", "Our tests had no ²H, and no ¹⁴N in a molecule. Where water or a CH₃, NH₃ or NH₄ group turns, a measured coupling is an average, and can be far smaller.", "The remaining notes are on the crystal's structure and ground state.", "The gap in r²SCAN is typically 20 to 30% too narrow, by our tests."], "structure": {"cell": {"a": 5.915, "b": 8.299, "c": 8.194}, "sites": [["K", "4c", 0.1528, 0.25, 0], ["N", "4d", 0.2122, 0.6801, 0.25], ["H", "8e", 0.2638, 0.6185, 0.1489], ["S", "4d", 0.328, 0.8622, 0.25], ["O", "4d", 0.4252, 0.3472, 0.25], ["O", "8e", 0.2421, 0.5636, 0.6005]], "relaxed_in": "r²SCAN", "starting_structure": "a calculated one from the Materials Project"}, "values": {"sites": {"K": {"Vzz_1e21_V_per_m2": -0.6, "asymmetry": 0.05, "isotope": "39K", "quadrupole_coupling_size_MHz": 0.879, "highest_NQR_line_MHz": 0.44}, "N": {"Vzz_1e21_V_per_m2": -8.58, "asymmetry": 0.36, "Vzz_axis": "at 67° to the line to its nearest atom, an H", "isotope": "14N", "quadrupole_coupling_size_MHz": 4.24, "highest_NQR_line_MHz": 3.57}, "H": {"Vzz_1e21_V_per_m2": 3.31, "asymmetry": 0.13, "isotope": "2H", "quadrupole_coupling_size_MHz": 0.229, "highest_NQR_line_MHz": 0.179}, "S": {"Vzz_1e21_V_per_m2": 2.61, "asymmetry": 0.07, "isotope": "33S", "quadrupole_coupling_size_MHz": 4.39, "highest_NQR_line_MHz": 2.2}, "O1": {"Vzz_1e21_V_per_m2": 12.9, "asymmetry": 0.07, "isotope": "17O", "quadrupole_coupling_size_MHz": 8.0, "highest_NQR_line_MHz": 2.4}, "O2": {"Vzz_1e21_V_per_m2": 12.9, "asymmetry": 0.17, "isotope": "17O", "quadrupole_coupling_size_MHz": 7.99, "highest_NQR_line_MHz": 2.38}}}, "ground_state": {"method": "r²SCAN", "program": "dft", "energy_above_hull_meV_per_atom": 69, "magnetic_order": "none"}, "notes_on_the_results": {"notes": ["By Löwdin's projections, N's p orbital along the axis of Vzz holds 1.77 electrons, and the two across it 1.30 each on average. These counts move charge from anions to cations, so they compare only between sites with like neighbours, and to about 0.03 electron. In our tests such counts followed large changes of a gradient, but not always those of about 10%."]}, "run_times": {"this_property": ["r²SCAN single point with electric field gradients (32 atoms, 120 k-points): 8 s on 16 vCPUs (AMD EPYC).", "r²SCAN single point (32 atoms, 120 k-points): 13 s on 16 vCPUs (AMD EPYC).", "Together these used 5.6 vCPU-minutes."]}}